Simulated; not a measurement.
{"material": "amorphous Ge₀.₉Y₀.₁O₁.₉₅ on GaN", "family": "amorphous insulators on GaN and silicon carbide", "design": {"channel": "GaN", "host": "Ge", "guest": "Y", "share": 0.1, "nitrogen": 0}, "what": "one periodic stack of amorphous Ge₀.₉Y₀.₁O₁.₉₅ and GaN(0001), with two interfaces", "formula": "Ga120Y4Ge36H18N120O87", "method": "Quenched from the melt with the learned potential PET-MAD, and partly relaxed in r²SCAN with the channel's inner planes held. The barriers use this stack's line-up, HSE06 edges for the channel, and dielectric-dependent PBE0 edges for the vibrating glass. The channel is two mirrored halves, whose backs are capped with hydrogen and face each other across a gap.", "check_against_measurements": {"summary": "Barriers for holes were compared with 18 photoemission values from three groups, mostly of simple oxides on GaN. A change of insulator within one group's values was 0.63 eV off, against 1.03 eV for predicting no change, but among the metal oxides alone it was hardly better than predicting no change. Barriers for electrons failed the same check (1.6 eV off, no better than no change), and oxynitrides, the interface's own dipole and the other properties are unchecked.", "properties": {"barrier for holes": {"bar": "missed, with an error in a change of 0.63 eV, where 0.5 was allowed and predicting no change gives 1.03", "least_change_taken_as_resolved": "0.65 eV"}}, "failed": {"barrier for electrons": "an error in a change of 1.63 eV, against a bar of 0.50 and 1.60 for predicting no change"}}, "known_limit": "Against 12 measured cases on GaN and SiC, ten of this method's conduction edges were within about 0.8 eV, as often high as low. MgO's was about 3 eV too low, and that of an oxide of Al and Ti 1.5 eV too high. So a change in the barrier for electrons between insulators was no better than predicting none.", "caveats": ["By our own rule, a cell is partly crystallised if its cations' strongest Bragg peak is over half a perfect crystal's. Glassy ones have 0.15 to 0.4 of it, and some lie between.", "The hybrid's gaps of these glasses can miss those of real films by about 2 eV either way. Silica's is 9.9 eV against a measured 8.9 (Afanas'ev and Stesmans, 2000), and MgO's barriers on GaN are 2.3 eV for holes and 0.1 for electrons, against a measured 1.2 and 2.8 (Supardan and colleagues, 2019)."], "quench_ps": 14.1, "partly_crystallised": false, "strongest_bragg_peak_of_the_cations": 0.218, "barriers_ev": {"electrons": 1.457, "holes": 1.641}, "r2scan_gap_at_one_k_point_ev": 1.856, "largest_force_left_ev_angstrom": 0.238, "structure_from_learned_potential": {"lattice_angstrom": [[9.567, 5.524, 0.0], [-9.567, 5.524, 0.0], [0.0, 0.0, 48.172]], "sites_fractional": [["Ga", 0.0066, 0.4999, 0.5818], ["Ga", 0.1671, 0.831, 0.5836], ["Ga", 0.0035, 0.0049, 0.5837], ["Ga", 0.1683, 0.3323, 0.5823], ["Ga", 0.3349, 0.6642, 0.5807], ["Ga", 0.3376, 0.1674, 0.5835], ["Ga", 0.4983, 0.4969, 0.5817], ["Ga", 0.6655, 0.8317, 0.5814], ["Ga", 0.5027, 0.9996, 0.5819], ["Ga", 0.6682, 0.3325, 0.5822], ["Ga", 0.8354, 0.6675, 0.5755], ["Ga", 0.8343, 0.1659, 0.5806], ["N", 0.1676, 0.6674, 0.5688], ["N", 0.3328, 0.997, 0.57], ["N", 0.1705, 0.1661, 0.5695], ["N", 0.3333, 0.4974, 0.5673], ["N", 0.5002, 0.8324, 0.568], ["N", 0.5031, 0.3325, 0.569], ["N", 0.6676, 0.665, 0.5687], ["N", 0.835, 0.9983, 0.5692], ["N", 0.6682, 0.1678, 0.5684], ["N", 0.8381, 0.501, 0.569], ["N", 0.0021, 0.8368, 0.5696], ["N", 0.0024, 0.3338, 0.5685], ["Ga", 0.167, 0.6671, 0.5285], ["Ga", 0.3335, 0.9999, 0.5292], ["Ga", 0.1677, 0.1671, 0.529], ["Ga", 0.3328, 0.4994, 0.528], ["Ga", 0.4997, 0.8333, 0.5281], ["Ga", 0.4999, 0.3329, 0.5287], ["Ga", 0.665, 0.6662, 0.5277], ["Ga", 0.8339, 0.9998, 0.5286], ["Ga", 0.6665, 0.1666, 0.5283], ["Ga", 0.8339, 0.4983, 0.5279], ["Ga", 0.0026, 0.8362, 0.5282], ["Ga", 0.0011, 0.3336, 0.5283], ["N", 0.0, 0.5, 0.5152], ["N", 0.1667, 0.8333, 0.5152], ["N", 0.0, 0.0, 0.5152], ["N", 0.1667, 0.3333, 0.5152], ["N", 0.3333, 0.6667, 0.5152], ["N", 0.3333, 0.1667, 0.5152], ["N", 0.5, 0.5, 0.5152], ["N", 0.6667, 0.8333, 0.5152], ["N", 0.5, 0.0, 0.5152], ["N", 0.6667, 0.3333, 0.5152], ["N", 0.8333, 0.6667, 0.5152], ["N", 0.8333, 0.1667, 0.5152], ["Ga", 0.0, 0.5, 0.4746], ["Ga", 0.1667, 0.8333, 0.4746], ["Ga", 0.0, 0.0, 0.4746], ["Ga", 0.1667, 0.3333, 0.4746], ["Ga", 0.3333, 0.6667, 0.4746], ["Ga", 0.3333, 0.1667, 0.4746], ["Ga", 0.5, 0.5, 0.4746], ["Ga", 0.6667, 0.8333, 0.4746], ["Ga", 0.5, 0.0, 0.4746], ["Ga", 0.6667, 0.3333, 0.4746], ["Ga", 0.8333, 0.6667, 0.4746], ["Ga", 0.8333, 0.1667, 0.4746], ["N", 0.1667, 0.6667, 0.4613], ["N", 0.3333, 1.0, 0.4613], ["N", 0.1667, 0.1667, 0.4613], ["N", 0.3333, 0.5, 0.4613], ["N", 0.5, 0.8333, 0.4613], ["N", 0.5, 0.3333, 0.4613], ["N", 0.6667, 0.6667, 0.4613], ["N", 0.8333, 1.0, 0.4613], ["N", 0.6667, 0.1667, 0.4613], ["N", 0.8333, 0.5, 0.4613], ["N", 0.0, 0.8333, 0.4613], ["N", 1.0, 0.3333, 0.4613], ["Ga", 0.1667, 0.6667, 0.4207], ["Ga", 0.3333, 1.0, 0.4207], ["Ga", 0.1667, 0.1667, 0.4207], ["Ga", 0.3333, 0.5, 0.4207], ["Ga", 0.5, 0.8333, 0.4207], ["Ga", 0.5, 0.3333, 0.4207], ["Ga", 0.6667, 0.6667, 0.4207], ["Ga", 0.8333, 1.0, 0.4207], ["Ga", 0.6667, 0.1667, 0.4207], ["Ga", 0.8333, 0.5, 0.4207], ["Ga", 0.0, 0.8333, 0.4207], ["Ga", 1.0, 0.3333, 0.4207], ["N", 0.0, 0.5, 0.4074], ["N", 0.1667, 0.8333, 0.4074], ["N", 0.0, 0.0, 0.4074], ["N", 0.1667, 0.3333, 0.4074], ["N", 0.3333, 0.6667, 0.4074], ["N", 0.3333, 0.1667, 0.4074], ["N", 0.5, 0.5, 0.4074], ["N", 0.6667, 0.8333, 0.4074], ["N", 0.5, 0.0, 0.4074], ["N", 0.6667, 0.3333, 0.4074], ["N", 0.8333, 0.6667, 0.4074], ["N", 0.8333, 0.1667, 0.4074], ["Ga", 0.0, 0.5, 0.3668], ["Ga", 0.1667, 0.8333, 0.3668], ["Ga", 0.0, 0.0, 0.3668], ["Ga", 0.1667, 0.3333, 0.3668], ["Ga", 0.3333, 0.6667, 0.3668], ["Ga", 0.3333, 0.1667, 0.3668], ["Ga", 0.5, 0.5, 0.3668], ["Ga", 0.6667, 0.8333, 0.3668], ["Ga", 0.5, 0.0, 0.3668], ["Ga", 0.6667, 0.3333, 0.3668], ["Ga", 0.8333, 0.6667, 0.3668], ["Ga", 0.8333, 0.1667, 0.3668], ["N", 0.1667, 0.6667, 0.3535], ["N", 0.3333, 1.0, 0.3535], ["N", 0.1667, 0.1667, 0.3535], ["N", 0.3333, 0.5, 0.3535], ["N", 0.5, 0.8333, 0.3535], ["N", 0.5, 0.3333, 0.3535], ["N", 0.6667, 0.6667, 0.3535], ["N", 0.8333, 1.0, 0.3535], ["N", 0.6667, 0.1667, 0.3535], ["N", 0.8333, 0.5, 0.3535], ["N", 0.0, 0.8333, 0.3535], ["N", 1.0, 0.3333, 0.3535], ["H", 0.3333, 1.0, 0.3323], ["H", 0.1667, 0.1667, 0.3323], ["H", 0.3333, 0.5, 0.3323], ["H", 0.5, 0.8333, 0.3323], ["H", 0.6667, 0.6667, 0.3323], ["H", 0.6667, 0.1667, 0.3323], ["H", 0.8333, 0.5, 0.3323], ["H", 0.0, 0.8333, 0.3323], ["H", 1.0, 0.3333, 0.3323], ["Ga", 0.0063, 0.5041, 0.9979], ["Ga", 0.1694, 0.8328, 0.9988], ["Ga", 0.9951, 0.9994, 0.9979], ["Ga", 0.1672, 0.3327, 0.002], ["Ga", 0.3373, 0.6668, 0.0036], ["Ga", 0.333, 0.1652, 0.9993], ["Ga", 0.4981, 0.4987, 0.0027], ["Ga", 0.6635, 0.8302, 0.0019], ["Ga", 0.5047, 0.001, 0.9985], ["Ga", 0.6667, 0.3358, 0.9986], ["Ga", 0.8315, 0.6658, 0.9996], ["Ga", 0.833, 0.17, 0.9992], ["N", 0.1663, 0.6665, 0.0141], ["N", 0.3363, 0.0006, 0.0119], ["N", 0.1632, 0.1622, 0.013], ["N", 0.3327, 0.4965, 0.0153], ["N", 0.5017, 0.837, 0.0147], ["N", 0.4994, 0.331, 0.0138], ["N", 0.6654, 0.6635, 0.0148], ["N", 0.8315, 0.0031, 0.0131], ["N", 0.668, 0.1708, 0.0126], ["N", 0.838, 0.5007, 0.012], ["N", 0.0006, 0.8343, 0.0115], ["N", 0.0003, 0.3352, 0.0123], ["Ga", 0.1656, 0.6665, 0.054], ["Ga", 0.334, 0.9999, 0.053], ["Ga", 0.1661, 0.1652, 0.0535], ["Ga", 0.3335, 0.4994, 0.0551], ["Ga", 0.5008, 0.8348, 0.0544], ["Ga", 0.5001, 0.3322, 0.0539], ["Ga", 0.6669, 0.6662, 0.0545], ["Ga", 0.8338, 0.001, 0.0535], ["Ga", 0.6667, 0.1672, 0.0532], ["Ga", 0.8343, 0.4999, 0.053], ["Ga", 0.0004, 0.8338, 0.0528], ["Ga", 0.9996, 0.3339, 0.0535], ["N", 0.0, 0.5, 0.0672], ["N", 0.1667, 0.8333, 0.0672], ["N", 0.0, 0.0, 0.0672], ["N", 0.1667, 0.3333, 0.0672], ["N", 0.3333, 0.6667, 0.0672], ["N", 0.3333, 0.1667, 0.0672], ["N", 0.5, 0.5, 0.0672], ["N", 0.6667, 0.8333, 0.0672], ["N", 0.5, 0.0, 0.0672], ["N", 0.6667, 0.3333, 0.0672], ["N", 0.8333, 0.6667, 0.0672], ["N", 0.8333, 0.1667, 0.0672], ["Ga", 0.0, 0.5, 0.1078], ["Ga", 0.1667, 0.8333, 0.1078], ["Ga", 0.0, 0.0, 0.1078], ["Ga", 0.1667, 0.3333, 0.1078], ["Ga", 0.3333, 0.6667, 0.1078], ["Ga", 0.3333, 0.1667, 0.1078], ["Ga", 0.5, 0.5, 0.1078], ["Ga", 0.6667, 0.8333, 0.1078], ["Ga", 0.5, 0.0, 0.1078], ["Ga", 0.6667, 0.3333, 0.1078], ["Ga", 0.8333, 0.6667, 0.1078], ["Ga", 0.8333, 0.1667, 0.1078], ["N", 0.1667, 0.6667, 0.1211], ["N", 0.3333, 1.0, 0.1211], ["N", 0.1667, 0.1667, 0.1211], ["N", 0.3333, 0.5, 0.1211], ["N", 0.5, 0.8333, 0.1211], ["N", 0.5, 0.3333, 0.1211], ["N", 0.6667, 0.6667, 0.1211], ["N", 0.8333, 1.0, 0.1211], ["N", 0.6667, 0.1667, 0.1211], ["N", 0.8333, 0.5, 0.1211], ["N", 0.0, 0.8333, 0.1211], ["N", 1.0, 0.3333, 0.1211], ["Ga", 0.1667, 0.6667, 0.1617], ["Ga", 0.3333, 1.0, 0.1617], ["Ga", 0.1667, 0.1667, 0.1617], ["Ga", 0.3333, 0.5, 0.1617], ["Ga", 0.5, 0.8333, 0.1617], ["Ga", 0.5, 0.3333, 0.1617], ["Ga", 0.6667, 0.6667, 0.1617], ["Ga", 0.8333, 1.0, 0.1617], ["Ga", 0.6667, 0.1667, 0.1617], ["Ga", 0.8333, 0.5, 0.1617], ["Ga", 0.0, 0.8333, 0.1617], ["Ga", 1.0, 0.3333, 0.1617], ["N", 0.0, 0.5, 0.175], ["N", 0.1667, 0.8333, 0.175], ["N", 0.0, 0.0, 0.175], ["N", 0.1667, 0.3333, 0.175], ["N", 0.3333, 0.6667, 0.175], ["N", 0.3333, 0.1667, 0.175], ["N", 0.5, 0.5, 0.175], ["N", 0.6667, 0.8333, 0.175], ["N", 0.5, 0.0, 0.175], ["N", 0.6667, 0.3333, 0.175], ["N", 0.8333, 0.6667, 0.175], ["N", 0.8333, 0.1667, 0.175], ["Ga", 0.0, 0.5, 0.2157], ["Ga", 0.1667, 0.8333, 0.2157], ["Ga", 0.0, 0.0, 0.2157], ["Ga", 0.1667, 0.3333, 0.2157], ["Ga", 0.3333, 0.6667, 0.2157], ["Ga", 0.3333, 0.1667, 0.2157], ["Ga", 0.5, 0.5, 0.2157], ["Ga", 0.6667, 0.8333, 0.2157], ["Ga", 0.5, 0.0, 0.2157], ["Ga", 0.6667, 0.3333, 0.2157], ["Ga", 0.8333, 0.6667, 0.2157], ["Ga", 0.8333, 0.1667, 0.2157], ["N", 0.1667, 0.6667, 0.2289], ["N", 0.3333, 1.0, 0.2289], ["N", 0.1667, 0.1667, 0.2289], ["N", 0.3333, 0.5, 0.2289], ["N", 0.5, 0.8333, 0.2289], ["N", 0.5, 0.3333, 0.2289], ["N", 0.6667, 0.6667, 0.2289], ["N", 0.8333, 1.0, 0.2289], ["N", 0.6667, 0.1667, 0.2289], ["N", 0.8333, 0.5, 0.2289], ["N", 0.0, 0.8333, 0.2289], ["N", 1.0, 0.3333, 0.2289], ["H", 0.3333, 1.0, 0.2501], ["H", 0.1667, 0.1667, 0.2501], ["H", 0.3333, 0.5, 0.2501], ["H", 0.5, 0.8333, 0.2501], ["H", 0.6667, 0.6667, 0.2501], ["H", 0.6667, 0.1667, 0.2501], ["H", 0.8333, 0.5, 0.2501], ["H", 0.0, 0.8333, 0.2501], ["H", 1.0, 0.3333, 0.2501], ["Ge", 0.5754, 0.392, 0.7935], ["O", 0.9377, 0.0454, 0.8424], ["O", 0.2168, 0.1326, 0.6696], ["Ge", 0.7988, 0.8857, 0.9444], ["O", 0.8333, 0.3072, 0.6656], ["O", 0.6112, 0.9821, 0.7618], ["O", 0.3158, 0.7739, 0.8587], ["O", 0.0039, 0.1829, 0.6704], ["O", 0.2016, 0.9496, 0.7848], ["Y", 0.0777, 0.3006, 0.7192], ["O", 0.3205, 0.1766, 0.9612], ["O", 0.9653, 0.0065, 0.7798], ["Ge", 0.6469, 0.9674, 0.7975], ["Ge", 0.695, 0.2263, 0.8327], ["Ge", 0.3653, 0.5905, 0.7483], ["Ge", 0.6805, 0.0908, 0.9397], ["O", 0.4299, 0.2396, 0.7797], ["O", 0.7313, 0.9984, 0.6609], ["O", 0.6961, 0.5636, 0.7084], ["Ge", 0.2907, 0.811, 0.8926], ["Ge", 0.6749, 0.6036, 0.7432], ["O", 0.2764, 0.6861, 0.9168], ["Ge", 0.1748, 0.6568, 0.7072], ["O", 0.4104, 0.412, 0.8587], ["O", 0.7399, 0.9859, 0.9234], ["O", 0.9827, 0.6122, 0.8465], ["O", 0.3627, 0.1535, 0.6202], ["O", 0.4559, 0.2432, 0.9003], ["O", 0.0029, 0.5067, 0.6216], ["O", 0.2806, 0.3405, 0.9147], ["O", 0.6412, 0.2844, 0.7059], ["O", 0.6787, 0.1916, 0.9113], ["O", 0.8717, 0.2008, 0.7352], ["Ge", 0.3442, 0.2917, 0.8849], ["O", 0.4182, 0.9747, 0.9029], ["O", 0.8588, 0.193, 0.6177], ["O", 0.1977, 0.1912, 0.8104], ["O", 0.4559, 0.6545, 0.8324], ["O", 0.8878, 0.788, 0.8669], ["Ge", 0.5725, 0.8954, 0.637], ["O", 0.8944, 0.7381, 0.806], ["O", 0.9484, 0.2003, 0.8945], ["O", 0.647, 0.8143, 0.619], ["O", 0.8266, 0.8171, 0.914], ["O", 0.6887, 0.3528, 0.6198], ["O", 0.2499, 0.4176, 0.7452], ["O", 0.1983, 0.7863, 0.7289], ["Ge", 0.5452, 0.568, 0.8446], ["O", 0.0127, 0.0254, 0.6212], ["Ge", 0.1079, 0.1767, 0.8413], ["Ge", 0.1446, 0.0679, 0.7837], ["Ge", 0.5746, 0.3949, 0.6987], ["O", 0.6268, 0.6927, 0.8742], ["O", 0.5083, 0.357, 0.6648], ["O", 0.3411, 0.6545, 0.9666], ["O", 0.6807, 0.3364, 0.8088], ["O", 0.6983, 0.5403, 0.8481], ["Ge", 0.8626, 0.1777, 0.6524], ["O", 0.1073, 0.3378, 0.8455], ["O", 0.6222, 0.7195, 0.6792], ["O", 0.1769, 0.7034, 0.6716], ["Y", 0.3293, 0.8812, 0.7657], ["Ge", 0.7491, 0.6569, 0.8932], ["O", 0.1784, 0.3334, 0.963], ["O", 0.537, 0.0125, 0.9609], ["Ge", 0.8684, 0.6754, 0.8396], ["O", 0.1886, 0.8147, 0.9614], ["O", 0.7829, 0.9346, 0.7183], ["Ge", 0.3836, 0.1837, 0.6549], ["Y", 0.804, 0.947, 0.8772], ["Ge", 0.323, 0.324, 0.9491], ["Ge", 0.0513, 0.0586, 0.6556], ["O", 0.6528, 0.8037, 0.9648], ["O", 0.4831, 0.4702, 0.963], ["O", 0.5401, 0.6423, 0.7429], ["O", 0.7947, 0.6526, 0.9621], ["O", 0.182, 0.3444, 0.6203], ["O", 0.355, 0.6693, 0.712], ["O", 0.6112, 0.5292, 0.9154], ["Ge", 0.3696, 0.2136, 0.7457], ["O", 0.926, 0.9025, 0.6726], ["O", 0.1193, 0.7768, 0.8932], ["O", 0.4743, 0.8963, 0.8098], ["O", 0.3397, 0.5105, 0.6675], ["O", 0.8203, 0.7565, 0.7533], ["O", 0.3289, 0.6889, 0.7693], ["Ge", 0.5299, 0.1426, 0.8907], ["O", 0.4271, 0.0705, 0.6726], ["O", 0.8886, 0.5897, 0.6549], ["O", 0.8371, 0.2033, 0.9596], ["O", 0.5367, 0.007, 0.6192], ["Ge", 0.7241, 0.0437, 0.7329], ["O", 0.9589, 0.9977, 0.9603], ["Ge", 0.5126, 0.1079, 0.7044], ["O", 0.4502, 0.8141, 0.6628], ["Ge", 0.9794, 0.3225, 0.8685], ["O", 0.5471, 0.1523, 0.8543], ["O", 0.4791, 0.4962, 0.6187], ["O", 0.625, 0.9375, 0.8575], ["Ge", 0.4719, 0.8111, 0.8428], ["O", 0.5932, 0.0098, 0.7079], ["O", 0.0687, 0.4804, 0.709], ["Ge", 0.9961, 0.6068, 0.883], ["Ge", 0.7686, 0.883, 0.6843], ["O", 0.6606, 0.3561, 0.9605], ["O", 0.6984, 0.8418, 0.7992], ["O", 0.4064, 0.0791, 0.7343], ["Ge", 0.3314, 0.4971, 0.6308], ["O", 0.4221, 0.3361, 0.7191], ["O", 0.0374, 0.4722, 0.8915], ["O", 0.8424, 0.5637, 0.9002], ["O", 0.3223, 0.643, 0.6182], ["Ge", 0.2174, 0.6815, 0.9508], ["Ge", 0.4462, 0.677, 0.6813], ["Ge", 0.8422, 0.8348, 0.7859], ["O", 0.8347, 0.3218, 0.8546], ["Ge", 0.6557, 0.5011, 0.948], ["O", 0.1981, 0.1528, 0.8694], ["Ge", 0.0677, 0.6713, 0.6439], ["Ge", 0.832, 0.4227, 0.6406], ["O", 0.1274, 0.8078, 0.621], ["Y", 0.0269, 0.3346, 0.9323], ["O", 0.6579, 0.4604, 0.7612], ["O", 0.537, 0.5115, 0.8075], ["O", 0.1904, 0.1455, 0.7492], ["O", 0.0521, 0.5187, 0.9584], ["O", 0.749, 0.1333, 0.8111]]}, "structure_after_r2scan": {"lattice_angstrom": [[9.567, 5.524, 0.0], [-9.567, 5.524, 0.0], [0.0, 0.0, 48.172]], "sites_fractional": [["Ga", 0.0054, 0.5002, 0.5817], ["Ga", 0.1684, 0.8327, 0.584], ["Ga", 0.0029, 0.0061, 0.5842], ["Ga", 0.1711, 0.3358, 0.5834], ["Ga", 0.3359, 0.6664, 0.5813], ["Ga", 0.3363, 0.1678, 0.5825], ["Ga", 0.4999, 0.4989, 0.5819], ["Ga", 0.6653, 0.8337, 0.5829], ["Ga", 0.5024, 0.0013, 0.582], ["Ga", 0.6676, 0.3341, 0.582], ["Ga", 0.8355, 0.6687, 0.5761], ["Ga", 0.835, 0.1677, 0.5811], ["N", 0.168, 0.6681, 0.5692], ["N", 0.3328, 0.9978, 0.5696], ["N", 0.169, 0.1682, 0.5697], ["N", 0.3347, 0.5, 0.5677], ["N", 0.5011, 0.8343, 0.5684], ["N", 0.5024, 0.3339, 0.5688], ["N", 0.6685, 0.6683, 0.5691], ["N", 0.8343, 0.9995, 0.5696], ["N", 0.6685, 0.1693, 0.5686], ["N", 0.8381, 0.5022, 0.5688], ["N", 0.0031, 0.8381, 0.5701], ["N", 0.0041, 0.3349, 0.5689], ["Ga", 0.1673, 0.6673, 0.5287], ["Ga", 0.3334, 0.9996, 0.5291], ["Ga", 0.1672, 0.1676, 0.5292], ["Ga", 0.3328, 0.4996, 0.5283], ["Ga", 0.4999, 0.8335, 0.5284], ["Ga", 0.4998, 0.3332, 0.5286], ["Ga", 0.665, 0.6669, 0.528], ["Ga", 0.8335, 0.9998, 0.529], ["Ga", 0.6666, 0.1667, 0.5284], ["Ga", 0.8339, 0.4987, 0.5278], ["Ga", 0.0026, 0.8363, 0.5285], ["Ga", 0.0015, 0.3336, 0.5286], ["N", 0.0, 0.5, 0.5152], ["N", 0.1667, 0.8333, 0.5152], ["N", 0.0, 0.0, 0.5152], ["N", 0.1667, 0.3333, 0.5152], ["N", 0.3333, 0.6667, 0.5152], ["N", 0.3333, 0.1667, 0.5152], ["N", 0.5, 0.5, 0.5152], ["N", 0.6667, 0.8333, 0.5152], ["N", 0.5, 0.0, 0.5152], ["N", 0.6667, 0.3333, 0.5152], ["N", 0.8333, 0.6667, 0.5152], ["N", 0.8333, 0.1667, 0.5152], ["Ga", 0.0, 0.5, 0.4746], ["Ga", 0.1667, 0.8333, 0.4746], ["Ga", 0.0, 0.0, 0.4746], ["Ga", 0.1667, 0.3333, 0.4746], ["Ga", 0.3333, 0.6667, 0.4746], ["Ga", 0.3333, 0.1667, 0.4746], ["Ga", 0.5, 0.5, 0.4746], ["Ga", 0.6667, 0.8333, 0.4746], ["Ga", 0.5, 0.0, 0.4746], ["Ga", 0.6667, 0.3333, 0.4746], ["Ga", 0.8333, 0.6667, 0.4746], ["Ga", 0.8333, 0.1667, 0.4746], ["N", 0.1667, 0.6667, 0.4613], ["N", 0.3333, 1.0, 0.4613], ["N", 0.1667, 0.1667, 0.4613], ["N", 0.3333, 0.5, 0.4613], ["N", 0.5, 0.8333, 0.4613], ["N", 0.5, 0.3333, 0.4613], ["N", 0.6667, 0.6667, 0.4613], ["N", 0.8333, 1.0, 0.4613], ["N", 0.6667, 0.1667, 0.4613], ["N", 0.8333, 0.5, 0.4613], ["N", 0.0, 0.8333, 0.4613], ["N", 1.0, 0.3333, 0.4613], ["Ga", 0.1667, 0.6667, 0.4207], ["Ga", 0.3333, 1.0, 0.4207], ["Ga", 0.1667, 0.1667, 0.4207], ["Ga", 0.3333, 0.5, 0.4207], ["Ga", 0.5, 0.8333, 0.4207], ["Ga", 0.5, 0.3333, 0.4207], ["Ga", 0.6667, 0.6667, 0.4207], ["Ga", 0.8333, 1.0, 0.4207], ["Ga", 0.6667, 0.1667, 0.4207], ["Ga", 0.8333, 0.5, 0.4207], ["Ga", 0.0, 0.8333, 0.4207], ["Ga", 1.0, 0.3333, 0.4207], ["N", 0.0, 0.5, 0.4074], ["N", 0.1667, 0.8333, 0.4074], ["N", 0.0, 0.0, 0.4074], ["N", 0.1667, 0.3333, 0.4074], ["N", 0.3333, 0.6667, 0.4074], ["N", 0.3333, 0.1667, 0.4074], ["N", 0.5, 0.5, 0.4074], ["N", 0.6667, 0.8333, 0.4074], ["N", 0.5, 0.0, 0.4074], ["N", 0.6667, 0.3333, 0.4074], ["N", 0.8333, 0.6667, 0.4074], ["N", 0.8333, 0.1667, 0.4074], ["Ga", 0.0, 0.5, 0.3668], ["Ga", 0.1667, 0.8333, 0.3668], ["Ga", 0.0, 0.0, 0.3668], ["Ga", 0.1667, 0.3333, 0.3668], ["Ga", 0.3333, 0.6667, 0.3668], ["Ga", 0.3333, 0.1667, 0.3668], ["Ga", 0.5, 0.5, 0.3668], ["Ga", 0.6667, 0.8333, 0.3668], ["Ga", 0.5, 0.0, 0.3668], ["Ga", 0.6667, 0.3333, 0.3668], ["Ga", 0.8333, 0.6667, 0.3668], ["Ga", 0.8333, 0.1667, 0.3668], ["N", 0.1667, 0.6667, 0.3535], ["N", 0.3333, 1.0, 0.3535], ["N", 0.1667, 0.1667, 0.3535], ["N", 0.3333, 0.5, 0.3535], ["N", 0.5, 0.8333, 0.3535], ["N", 0.5, 0.3333, 0.3535], ["N", 0.6667, 0.6667, 0.3535], ["N", 0.8333, 1.0, 0.3535], ["N", 0.6667, 0.1667, 0.3535], ["N", 0.8333, 0.5, 0.3535], ["N", 0.0, 0.8333, 0.3535], ["N", 1.0, 0.3333, 0.3535], ["H", 0.3333, 1.0, 0.3323], ["H", 0.1667, 0.1667, 0.3323], ["H", 0.3333, 0.5, 0.3323], ["H", 0.5, 0.8333, 0.3323], ["H", 0.6667, 0.6667, 0.3323], ["H", 0.6667, 0.1667, 0.3323], ["H", 0.8333, 0.5, 0.3323], ["H", 0.0, 0.8333, 0.3323], ["H", 1.0, 0.3333, 0.3323], ["Ga", 0.0023, 0.5012, 0.999], ["Ga", 0.1664, 0.8316, 0.9993], ["Ga", 0.9916, 0.9958, 0.9978], ["Ga", 0.1642, 0.3314, 0.0018], ["Ga", 0.3353, 0.6663, 0.0036], ["Ga", 0.3304, 0.1643, 0.9996], ["Ga", 0.4954, 0.4971, 0.0032], ["Ga", 0.6609, 0.8282, 0.0021], ["Ga", 0.503, 0.9995, 0.999], ["Ga", 0.6642, 0.3332, 0.9996], ["Ga", 0.8291, 0.6638, 0.9998], ["Ga", 0.8312, 0.1689, 0.999], ["N", 0.1641, 0.6652, 0.0144], ["N", 0.3344, 0.9995, 0.012], ["N", 0.1599, 0.1605, 0.0129], ["N", 0.3301, 0.4956, 0.0152], ["N", 0.4998, 0.8355, 0.0149], ["N", 0.497, 0.3295, 0.0142], ["N", 0.6635, 0.6619, 0.015], ["N", 0.8294, 0.0016, 0.0129], ["N", 0.667, 0.1691, 0.0129], ["N", 0.8352, 0.4992, 0.0125], ["N", 0.9978, 0.8322, 0.0119], ["N", 0.9978, 0.3329, 0.0127], ["Ga", 0.1654, 0.6664, 0.0542], ["Ga", 0.3339, 0.9999, 0.0531], ["Ga", 0.1655, 0.165, 0.0534], ["Ga", 0.333, 0.4993, 0.055], ["Ga", 0.5005, 0.8347, 0.0546], ["Ga", 0.4997, 0.3321, 0.0541], ["Ga", 0.6667, 0.6662, 0.0547], ["Ga", 0.8335, 0.001, 0.0534], ["Ga", 0.6668, 0.167, 0.0534], ["Ga", 0.8339, 0.5, 0.0533], ["Ga", 0.9998, 0.8335, 0.053], ["Ga", 0.9992, 0.3334, 0.0536], ["N", 0.0, 0.5, 0.0672], ["N", 0.1667, 0.8333, 0.0672], ["N", 0.0, 0.0, 0.0672], ["N", 0.1667, 0.3333, 0.0672], ["N", 0.3333, 0.6667, 0.0672], ["N", 0.3333, 0.1667, 0.0672], ["N", 0.5, 0.5, 0.0672], ["N", 0.6667, 0.8333, 0.0672], ["N", 0.5, 0.0, 0.0672], ["N", 0.6667, 0.3333, 0.0672], ["N", 0.8333, 0.6667, 0.0672], ["N", 0.8333, 0.1667, 0.0672], ["Ga", 0.0, 0.5, 0.1078], ["Ga", 0.1667, 0.8333, 0.1078], ["Ga", 0.0, 0.0, 0.1078], ["Ga", 0.1667, 0.3333, 0.1078], ["Ga", 0.3333, 0.6667, 0.1078], ["Ga", 0.3333, 0.1667, 0.1078], ["Ga", 0.5, 0.5, 0.1078], ["Ga", 0.6667, 0.8333, 0.1078], ["Ga", 0.5, 0.0, 0.1078], ["Ga", 0.6667, 0.3333, 0.1078], ["Ga", 0.8333, 0.6667, 0.1078], ["Ga", 0.8333, 0.1667, 0.1078], ["N", 0.1667, 0.6667, 0.1211], ["N", 0.3333, 1.0, 0.1211], ["N", 0.1667, 0.1667, 0.1211], ["N", 0.3333, 0.5, 0.1211], ["N", 0.5, 0.8333, 0.1211], ["N", 0.5, 0.3333, 0.1211], ["N", 0.6667, 0.6667, 0.1211], ["N", 0.8333, 1.0, 0.1211], ["N", 0.6667, 0.1667, 0.1211], ["N", 0.8333, 0.5, 0.1211], ["N", 0.0, 0.8333, 0.1211], ["N", 1.0, 0.3333, 0.1211], ["Ga", 0.1667, 0.6667, 0.1617], ["Ga", 0.3333, 1.0, 0.1617], ["Ga", 0.1667, 0.1667, 0.1617], ["Ga", 0.3333, 0.5, 0.1617], ["Ga", 0.5, 0.8333, 0.1617], ["Ga", 0.5, 0.3333, 0.1617], ["Ga", 0.6667, 0.6667, 0.1617], ["Ga", 0.8333, 1.0, 0.1617], ["Ga", 0.6667, 0.1667, 0.1617], ["Ga", 0.8333, 0.5, 0.1617], ["Ga", 0.0, 0.8333, 0.1617], ["Ga", 1.0, 0.3333, 0.1617], ["N", 0.0, 0.5, 0.175], ["N", 0.1667, 0.8333, 0.175], ["N", 0.0, 0.0, 0.175], ["N", 0.1667, 0.3333, 0.175], ["N", 0.3333, 0.6667, 0.175], ["N", 0.3333, 0.1667, 0.175], ["N", 0.5, 0.5, 0.175], ["N", 0.6667, 0.8333, 0.175], ["N", 0.5, 0.0, 0.175], ["N", 0.6667, 0.3333, 0.175], ["N", 0.8333, 0.6667, 0.175], ["N", 0.8333, 0.1667, 0.175], ["Ga", 0.0, 0.5, 0.2157], ["Ga", 0.1667, 0.8333, 0.2157], ["Ga", 0.0, 0.0, 0.2157], ["Ga", 0.1667, 0.3333, 0.2157], ["Ga", 0.3333, 0.6667, 0.2157], ["Ga", 0.3333, 0.1667, 0.2157], ["Ga", 0.5, 0.5, 0.2157], ["Ga", 0.6667, 0.8333, 0.2157], ["Ga", 0.5, 0.0, 0.2157], ["Ga", 0.6667, 0.3333, 0.2157], ["Ga", 0.8333, 0.6667, 0.2157], ["Ga", 0.8333, 0.1667, 0.2157], ["N", 0.1667, 0.6667, 0.2289], ["N", 0.3333, 1.0, 0.2289], ["N", 0.1667, 0.1667, 0.2289], ["N", 0.3333, 0.5, 0.2289], ["N", 0.5, 0.8333, 0.2289], ["N", 0.5, 0.3333, 0.2289], ["N", 0.6667, 0.6667, 0.2289], ["N", 0.8333, 1.0, 0.2289], ["N", 0.6667, 0.1667, 0.2289], ["N", 0.8333, 0.5, 0.2289], ["N", 0.0, 0.8333, 0.2289], ["N", 1.0, 0.3333, 0.2289], ["H", 0.3333, 1.0, 0.2501], ["H", 0.1667, 0.1667, 0.2501], ["H", 0.3333, 0.5, 0.2501], ["H", 0.5, 0.8333, 0.2501], ["H", 0.6667, 0.6667, 0.2501], ["H", 0.6667, 0.1667, 0.2501], ["H", 0.8333, 0.5, 0.2501], ["H", 0.0, 0.8333, 0.2501], ["H", 1.0, 0.3333, 0.2501], ["Ge", 0.5441, 0.368, 0.7926], ["O", 0.9169, 0.037, 0.842], ["O", 0.2014, 0.1191, 0.6697], ["Ge", 0.7886, 0.8706, 0.9444], ["O", 0.8178, 0.3131, 0.6656], ["O", 0.5779, 0.9679, 0.7632], ["O", 0.2897, 0.738, 0.8605], ["O", 0.9956, 0.1881, 0.6694], ["O", 0.1666, 0.9366, 0.781], ["Y", 0.0325, 0.2649, 0.7295], ["O", 0.3142, 0.1744, 0.9616], ["O", 0.937, 0.0101, 0.778], ["Ge", 0.6108, 0.9471, 0.7985], ["Ge", 0.6671, 0.2061, 0.8331], ["Ge", 0.3375, 0.5747, 0.7522], ["Ge", 0.6788, 0.0849, 0.94], ["O", 0.4162, 0.2176, 0.7739], ["O", 0.7193, 0.0113, 0.6625], ["O", 0.6665, 0.5482, 0.7093], ["Ge", 0.2645, 0.787, 0.893], ["Ge", 0.6513, 0.5928, 0.744], ["O", 0.241, 0.6587, 0.9173], ["Ge", 0.1437, 0.6159, 0.7067], ["O", 0.3979, 0.3749, 0.8577], ["O", 0.7374, 0.979, 0.9241], ["O", 0.9641, 0.6146, 0.8422], ["O", 0.344, 0.1499, 0.6193], ["O", 0.4233, 0.2104, 0.9023], ["O", 0.9973, 0.506, 0.6213], ["O", 0.2687, 0.3313, 0.9145], ["O", 0.6045, 0.2689, 0.7089], ["O", 0.6593, 0.1747, 0.9116], ["O", 0.8345, 0.2236, 0.7468], ["Ge", 0.3218, 0.2672, 0.8853], ["O", 0.3966, 0.947, 0.9042], ["O", 0.8487, 0.2025, 0.6179], ["O", 0.1779, 0.1717, 0.8106], ["O", 0.431, 0.6298, 0.8316], ["O", 0.8539, 0.7714, 0.8651], ["Ge", 0.5629, 0.899, 0.638], ["O", 0.8924, 0.7623, 0.8041], ["O", 0.933, 0.1988, 0.894], ["O", 0.6475, 0.826, 0.6207], ["O", 0.8009, 0.7964, 0.9132], ["O", 0.6821, 0.3661, 0.6193], ["O", 0.2124, 0.405, 0.7516], ["O", 0.1414, 0.7339, 0.7289], ["Ge", 0.5135, 0.5343, 0.8413], ["O", 0.9972, 0.0187, 0.6217], ["Ge", 0.0885, 0.1648, 0.8413], ["Ge", 0.1136, 0.057, 0.7827], ["Ge", 0.5439, 0.3822, 0.6989], ["O", 0.5897, 0.6424, 0.8729], ["O", 0.4907, 0.3452, 0.6643], ["O", 0.3361, 0.6594, 0.9666], ["O", 0.6322, 0.2912, 0.8072], ["O", 0.6772, 0.5327, 0.8348], ["Ge", 0.8547, 0.1876, 0.6527], ["O", 0.091, 0.327, 0.8448], ["O", 0.6196, 0.7512, 0.6925], ["O", 0.1666, 0.6726, 0.6714], ["Y", 0.2816, 0.8557, 0.7616], ["Ge", 0.7219, 0.6371, 0.8927], ["O", 0.1728, 0.3329, 0.9628], ["O", 0.5374, 0.0091, 0.9617], ["Ge", 0.8465, 0.6749, 0.8357], ["O", 0.1759, 0.8095, 0.9618], ["O", 0.8135, 0.0121, 0.719], ["Ge", 0.3656, 0.1736, 0.6538], ["Y", 0.7909, 0.9403, 0.8775], ["Ge", 0.3161, 0.3205, 0.949], ["Ge", 0.0367, 0.0589, 0.6559], ["O", 0.6437, 0.7946, 0.9652], ["O", 0.4762, 0.4646, 0.9638], ["O", 0.5073, 0.6157, 0.746], ["O", 0.7881, 0.6459, 0.9624], ["O", 0.1931, 0.3556, 0.6213], ["O", 0.3305, 0.6549, 0.714], ["O", 0.5968, 0.5087, 0.9166], ["Ge", 0.3344, 0.1922, 0.7425], ["O", 0.9107, 0.9118, 0.6752], ["O", 0.0962, 0.7632, 0.8917], ["O", 0.4463, 0.8771, 0.8136], ["O", 0.3642, 0.526, 0.6683], ["O", 0.7893, 0.7599, 0.7505], ["O", 0.3148, 0.688, 0.7716], ["Ge", 0.5052, 0.1171, 0.8924], ["O", 0.4157, 0.061, 0.6698], ["O", 0.8907, 0.5998, 0.6541], ["O", 0.8376, 0.2012, 0.9591], ["O", 0.5242, 0.0069, 0.6196], ["Ge", 0.7023, 0.065, 0.7374], ["O", 0.9499, 0.9775, 0.9602], ["Ge", 0.4839, 0.0927, 0.703], ["O", 0.4467, 0.8201, 0.6651], ["Ge", 0.9594, 0.314, 0.8667], ["O", 0.5256, 0.1314, 0.8563], ["O", 0.4908, 0.5085, 0.619], ["O", 0.5967, 0.9036, 0.8615], ["Ge", 0.4479, 0.7832, 0.8444], ["O", 0.5743, 0.0072, 0.7106], ["O", 0.0487, 0.439, 0.7078], ["Ge", 0.9747, 0.5988, 0.8784], ["Ge", 0.7659, 0.9141, 0.6885], ["O", 0.6577, 0.3498, 0.9616], ["O", 0.6693, 0.8262, 0.7989], ["O", 0.3522, 0.0485, 0.7289], ["Ge", 0.3442, 0.5088, 0.632], ["O", 0.3883, 0.3251, 0.7181], ["O", 0.0193, 0.4685, 0.8878], ["O", 0.8151, 0.5434, 0.8944], ["O", 0.3327, 0.6536, 0.6192], ["Ge", 0.2031, 0.6748, 0.9518], ["Ge", 0.4416, 0.6868, 0.6851], ["Ge", 0.8166, 0.8352, 0.7837], ["O", 0.815, 0.314, 0.8525], ["Ge", 0.6481, 0.492, 0.9492], ["O", 0.1677, 0.1343, 0.8706], ["Ge", 0.0695, 0.6692, 0.6434], ["Ge", 0.8249, 0.4305, 0.6401], ["O", 0.1402, 0.8111, 0.6219], ["Y", 0.0261, 0.3399, 0.9308], ["O", 0.6571, 0.4704, 0.7653], ["O", 0.4609, 0.4499, 0.8062], ["O", 0.1588, 0.1389, 0.7484], ["O", 0.0421, 0.5113, 0.9599], ["O", 0.7212, 0.1065, 0.8139]]}, "definitions": "The barrier for holes is the channel's valence edge less the insulator's, and that for electrons is the insulator's conduction edge less the channel's. By our own rule, the glass's valence edge passes over one filled level for every 20 anions, which in oxides usually puts it 0.2 to 0.7 eV under the highest, and with nitrogen can put it further. Its conduction edge passes over up to as many empty levels that are spread over fewer than ten atoms.", "run_times": ["r²SCAN and HSE06 on the channel's crystal (4 atoms): 11 s on 16 vCPUs (Intel Xeon).", "melt, quench and vibrations of the glass with PET-MAD, 6 runs (112 atoms): 849 to 1,936 s each on 4 vCPUs (AMD EPYC, Intel Xeon).", "r²SCAN relaxation of the glass in the DFT code, 6 runs (112 atoms): 132 to 622 s each on 16 vCPUs (AMD EPYC, Intel Xeon).", "levels of the glass in the DFT code, once with HSE06 and twice with dielectric-dependent PBE0, 6 runs (112 atoms): 370 to 989 s each on 16 vCPUs (AMD EPYC, Intel Xeon).", "melt and quench of the insulator on the channel with PET-MAD, 10 runs (295 atoms): 772 to 1,711 s each on 16 vCPUs (AMD EPYC, Intel Xeon).", "r²SCAN relaxation of the stack in the DFT code, 10 runs (385 atoms): 399 to 1,379 s each on 16 vCPUs (AMD EPYC, Intel Xeon)."]}